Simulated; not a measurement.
{"series": "infrared bands: on α-cristobalite SiO₂(101) with 4.9 single silanols per nm²: first AlMe₃ monomer binds at O–H and loses Me as CH₄; then H₂O replaces the grafted group's Me with OH, releasing CH₄ (twice); and in this step HfL₄ binds at the grafted group's O–H and loses L as HL", "what_changes": "the ligand L", "about": "These values are gathered from the members' own records, and the series may have further members that aren't given here. A pair of members is compared in the methods that have both. The methods disagree on it if two put it in opposite orders, each by more than any stated margin, and it's otherwise too close to tell if one is within that margin. Signs are counted likewise. A percentage is null where the mean size is within the margin. Agreement between methods doesn't show that they're right.", "quantities": [{"quantity": "the harmonic wavenumber of the mean O–H stretch of OH on M, after the step, in cm⁻¹", "methods_and_checks": ["Plane-wave PAW DFT on slabs in VASP 6.6.1, with each method's force constants at its own minimum, for the atoms around the named group alone. In the quantity's name, M stands for an added group's central atom, A for one of the face's own atoms other than C, N, O or a chalcogen, and Hal for a halogen. A mean is over r²SCAN+rVV10's modes of that motion, by our code's assignment, whatever their phase or intensity, so neither it nor a highest mode need be where a member's band peaks. The other methods' modes are matched to those. Anharmonicity, which these values lack, lowers a stretch of H by about 4%, or more if it's hydrogen-bonded. Against 27 measured bands of groups on oxides and nitrides, mostly as powders or films, r²SCAN+rVV10's wavenumbers (with anharmonicity for stretches of H, and otherwise harmonic) are a median 1.5% off, or 27 cm⁻¹, with 11 too high. 25 are within 6%, and the worst is 9% off. Of 24 differences of 20 cm⁻¹ or more between like bands, 19 have the right sign, and their median error is 60%. 2 more measured bands couldn't be matched with a calculated one. 1 hadn't finished, and couldn't turn the verdict. That missed our marks, which were a median of 2.5%, nine in ten within 6%, four signs in five, and differences to 50%."], "members": [{"member": "Cl", "note": "Here it's the mean O–H stretch of OH on Al. Its own record lists a doubt.", "r²SCAN+rVV10": 3885.0, "rev-vdW-DF2": 3760.0, "PBEsol": 3780.0}, {"member": "NMe₂", "note": "Here it's the mean O–H stretch of OH on Al. Its own record lists a doubt.", "r²SCAN+rVV10": 3880.0}]}, {"quantity": "the harmonic wavenumber of the mean O–H stretch of hydrogen-bonded OH on A and M, after the step, in cm⁻¹", "methods_and_checks": ["Plane-wave PAW DFT on slabs in VASP 6.6.1, with each method's force constants at its own minimum, for the atoms around the named group alone. In the quantity's name, M stands for an added group's central atom, A for one of the face's own atoms other than C, N, O or a chalcogen, and Hal for a halogen. A mean is over r²SCAN+rVV10's modes of that motion, by our code's assignment, whatever their phase or intensity, so neither it nor a highest mode need be where a member's band peaks. The other methods' modes are matched to those. Anharmonicity, which these values lack, lowers a stretch of H by about 4%, or more if it's hydrogen-bonded. Against 27 measured bands of groups on oxides and nitrides, mostly as powders or films, r²SCAN+rVV10's wavenumbers (with anharmonicity for stretches of H, and otherwise harmonic) are a median 1.5% off, or 27 cm⁻¹, with 11 too high. 25 are within 6%, and the worst is 9% off. Of 24 differences of 20 cm⁻¹ or more between like bands, 19 have the right sign, and their median error is 60%. 2 more measured bands couldn't be matched with a calculated one. 1 hadn't finished, and couldn't turn the verdict. That missed our marks, which were a median of 2.5%, nine in ten within 6%, four signs in five, and differences to 50%."], "members": [{"member": "Cl", "note": "Here it's the mean O–H stretch of hydrogen-bonded OH on Al and Si. Its own record lists a doubt.", "r²SCAN+rVV10": 3128.0, "rev-vdW-DF2": 2975.0, "PBEsol": 2865.0}, {"member": "NMe₂", "note": "Here it's the mean O–H stretch of hydrogen-bonded OH on Al and Si. Its own record lists a doubt.", "r²SCAN+rVV10": 3363.0}]}, {"quantity": "the harmonic wavenumber of the highest heavy-atom stretch of O on A and M, after the step, in cm⁻¹", "methods_and_checks": ["Plane-wave PAW DFT on slabs in VASP 6.6.1, with each method's force constants at its own minimum, for the atoms around the named group alone. In the quantity's name, M stands for an added group's central atom, A for one of the face's own atoms other than C, N, O or a chalcogen, and Hal for a halogen. A mean is over r²SCAN+rVV10's modes of that motion, by our code's assignment, whatever their phase or intensity, so neither it nor a highest mode need be where a member's band peaks. The other methods' modes are matched to those. Anharmonicity, which these values lack, lowers a stretch of H by about 4%, or more if it's hydrogen-bonded. Against 27 measured bands of groups on oxides and nitrides, mostly as powders or films, r²SCAN+rVV10's wavenumbers (with anharmonicity for stretches of H, and otherwise harmonic) are a median 1.5% off, or 27 cm⁻¹, with 11 too high. 25 are within 6%, and the worst is 9% off. Of 24 differences of 20 cm⁻¹ or more between like bands, 19 have the right sign, and their median error is 60%. 2 more measured bands couldn't be matched with a calculated one. 1 hadn't finished, and couldn't turn the verdict. That missed our marks, which were a median of 2.5%, nine in ten within 6%, four signs in five, and differences to 50%."], "members": [{"member": "Cl", "note": "Here it's the highest heavy-atom stretch of O on Al and Si. Its own record lists a doubt.", "r²SCAN+rVV10": 1131.0, "rev-vdW-DF2": 1093.0, "PBEsol": 1110.0}, {"member": "NMe₂", "note": "Here it's the highest heavy-atom stretch of O on Al and Si. Its own record lists a doubt.", "r²SCAN+rVV10": 1108.0}]}]}